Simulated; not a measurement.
{"formula": "ZrIrSb", "space_group": "F-43m", "property": "effective masses", "method": {"name": "r²SCAN without spin–orbit coupling or phonons, as the bare bands' conductivity masses, averaged over each edge's carriers at 300 K", "program": "The DFT code and BoltzTraP2 26.3.1", "known_error": "In our tests against HSE06 with spin–orbit coupling, r²SCAN's mean masses were 8% off for the electrons of 12 semiconductors and 13% off for the holes of nine, which were mostly too light."}, "notes": ["The distance to the next band is the least at one k-point, among the states within 0.1 eV of the edge.", "Spin–orbit coupling on its heavy atoms can change the masses markedly.", "Spin–orbit coupling splits a degenerate valence top, and in our tests on nine cubic crystals made the holes' density-of-states mass 1.8 times lighter.", "The remaining notes are on the crystal's structure and ground state.", "The gap in r²SCAN is typically 20 to 30% too narrow, by our tests.", "With spin–orbit coupling a gap in r²SCAN is usually too narrow, so it needn't be nearer the real one than the gap without."], "structure": {"cell": {"a": 6.33}, "sites": [["Zr", "4a", 0, 0, 0], ["Ir", "4c", 0.25, 0.25, 0.25], ["Sb", "4b", 0.5, 0.5, 0.5]], "relaxed_in": "r²SCAN", "starting_structure": "a calculated one, made by putting other elements into a structure from the Materials Project or the Crystallography Open Database and relaxing it with the learned potential PET-OMat"}, "values": {"electron_mass_mₑ": 0.44, "electron_density_of_states_mass_mₑ": 0.95, "effective_density_of_conduction_states_at_300_K_per_cm3": 2.3e+19, "conduction_bottom_at": "X", "distance_to_the_next_conduction_band_eV": 0.11, "hole_mass_mₑ": 0.59, "hole_density_of_states_mass_mₑ": 2.2, "effective_density_of_valence_states_at_300_K_per_cm3": 8e+19, "valence_top_at": "Γ", "distance_to_the_next_valence_band_eV": 0.0}, "ground_state": {"method": "r²SCAN", "program": "dft", "energy_above_hull_meV_per_atom": 0, "magnetic_order": "none"}, "notes_on_the_results": {"notes": ["Three bands meet at the valence top."]}, "run_times": {"this_property": ["r²SCAN single point with band energies, 6 runs (3 atoms, 5×5×5 k-mesh): from 5 s (bands at 35 k-points) to 11 s (bands at 320 k-points) on 4 vCPUs (AMD EPYC), summing to 47 s.", "BoltzTraP2, band interpolation and Boltzmann transport (3 atoms, 5 bands, 678 irreducible k-points): 35 s on 4 vCPUs (AMD EPYC).", "Together these used 5.5 vCPU-minutes."]}}